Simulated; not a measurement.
{"formula": "ScNbRh2Bi2", "space_group": "Pmn2_1", "property": "electric field gradients and quadrupole couplings", "method": {"name": "r²SCAN", "program": "dft", "known_error": "In our tests on 74 crystals, 83 quadrupole couplings of various elements lay typically 10% from the measured ones, and within 25% four times in five, though small ones can be far off."}, "notes": ["The gradients are for atoms at rest. Vzz is the tensor's principal value of largest size. A coupling is the size of eQVzz/h, for the isotope's tabulated quadrupole moment Q (Stone, IAEA, INDC(NDS)-0833, 2021, and for Bi arXiv:2503.19488). A site's number counts its element's sites in the structure's order. The gradients are calculated with harder PAW data than usual, which can change the gradients at elements other than Bi by about a tenth.", "Spin–orbit coupling is left out, which can move the gradients at and beside Bi. In our tests it moved some heavy elements' by next to nothing, and Bi's in Bi₂Se₃ by over half."], "caution": "Some of these results are doubtful; see the notes after them.", "values": {"sites": {"Sc": {"Vzz_1e21_V_per_m2": 1.17, "asymmetry": 0.06, "isotope": "45Sc", "quadrupole_coupling_size_MHz": 6.2, "highest_NQR_line_MHz": 1.33}, "Nb": {"Vzz_1e21_V_per_m2": -1.03, "asymmetry": 0.91, "isotope": "93Nb", "quadrupole_coupling_size_MHz": 8.01, "highest_NQR_line_MHz": 1.24}, "Rh1": {"Vzz_1e21_V_per_m2": -2.99, "asymmetry": 0.56}, "Rh2": {"Vzz_1e21_V_per_m2": 6.97, "asymmetry": 0.4}, "Bi1": {"Vzz_1e21_V_per_m2": -6.71, "asymmetry": 0.84, "Vzz_axis": "at 57° to its shortest bond (to Rh)", "isotope": "209Bi", "quadrupole_coupling_size_MHz": 68.4, "highest_NQR_line_MHz": 10.7}, "Bi2": {"Vzz_1e21_V_per_m2": 6.17, "asymmetry": 0.9, "Vzz_axis": "at 17° to its shortest bond (to Rh)", "isotope": "209Bi", "quadrupole_coupling_size_MHz": 62.9, "highest_NQR_line_MHz": 9.76}}}, "structure": {"cell": {"a": 4.485, "b": 8.958, "c": 6.336}, "sites": [["Sc", "2a", 0, 0.1241, 0], ["Nb", "2a", 0, 0.6238, 0.0224], ["Rh", "2a", 0, 0.3874, 0.28], ["Rh", "2a", 0, 0.8593, 0.2446], ["Bi", "2a", 0, 0.12, 0.4971], ["Bi", "2a", 0, 0.6309, 0.5289]], "relaxed_in": "r²SCAN", "starting_structure": "a calculated one from the Open Quantum Materials Database"}, "ground_state": {"method": "r²SCAN", "program": "dft", "energy_above_hull_meV_per_atom": 0, "magnetic_order": "none"}, "notes_on_the_results": {"notes": ["By Löwdin's projections, Bi1's p orbital along the axis of Vzz holds 1.26 electrons, and the two across it 1.22 each on average; Bi2's p orbital along the axis of Vzz holds 1.17 electrons, and the two across it 1.21 each on average. These counts move charge from anions to cations, so they compare only between sites with like neighbours, and to about 0.03 electron. In our tests an imbalance of under 0.2 electron followed the gradient poorly.", "Where the asymmetry is near 1, Vzz's sign and axis say little.", "The remaining notes are on the crystal's structure and ground state.", "Spin–orbit coupling narrows the gap in r²SCAN little, if at all. In our tests on such compounds of Pb, Bi or Po, that gap was typically 20 to 30% narrower than HSE06's, which may itself be too wide."]}, "run_times": {"this_property": ["r²SCAN single point with electric field gradients (12 atoms, 144 k-points, 800 eV cutoff): 1.7 min on 4 vCPUs (AMD EPYC).", "r²SCAN single point (12 atoms, 144 k-points): 41 s on 4 vCPUs (AMD EPYC).", "Together these used 9.7 vCPU-minutes."]}}